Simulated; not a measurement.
{"formula": "La2PdZn3Ge4", "space_group": "P-4m2", "property": "orbital make-up of the electronic states", "method": {"name": "r²SCAN, with Löwdin's projections of the states", "program": "our DFT code", "known_error": "In our tests on 61 crystals, our DFT code and VASP agreed within 0.05 eV on a centre and 1 point on a share nine times in ten, but another choice of orbitals often changes a share by 10 to 60% of itself, and typically moves a centre by 0.1 eV, or by 0.3 for an early metal's d and 0.7 for a metal's p."}, "notes": ["Our DFT code projects the states on free atoms' orbitals, made orthogonal by Löwdin's method, and our own script averages over energy, so counts and shares are approximate.", "A shell's centre is the mean energy of the middle 80% of its filled states, over all its element's atoms, and its marks are the means around their 10% and 90% points. Its count includes its share of the bonds, so a formally empty shell has one too.", "In our tests against measurement (in arXiv:1505.05245 and arXiv:2007.11150), r²SCAN put the d states of Zn and Cd 1.6 to 3.2 eV too high.", "Energies are from the Fermi level, and states are counted down to −12 eV, or −17 for La 5d, Zn 3d, Ge 4s and Ge 4p. A shell may have gaps between its marks, so its centre is a mean and needn't be a level. Weight in a distant band can pull a mark far out, and the centre too.", "Densities of states are of both spins, and are converged to about 5%, except beside narrow peaks and in dips. Those at the Fermi level are averaged over about 0.1 eV, so beside a steep edge they take in its tail.", "The rest of the states lies in shells that aren't named, such as most elements' outer s, or in no orbital, as between the atoms. Most metals' empty p shells aren't projected on, so their neighbours' counts and shares take in part of that weight.", "The d shell of La is wide enough to take in part of the neighbours' states, so its weight in the filled states and at the Fermi level can be too high.", "The f shell of La is empty in the free atom, so its count is mixed in from other states, and its weight in the filled states and at the Fermi level depends much on the projection."], "values": {"filled_shells": {"La 5d": {"electrons_per_atom": 2.3, "centre_eV": -2.82, "lower_mark_eV": -8.4, "upper_mark_eV": -0.5}, "La 4f": {"electrons_per_atom": 0.2, "centre_eV": -1.76, "lower_mark_eV": -5.5, "upper_mark_eV": -0.2}, "Pd 4d": {"electrons_per_atom": 9.3, "centre_eV": -3.29, "lower_mark_eV": -4.6, "upper_mark_eV": -1.5}, "Zn 3d": {"electrons_per_atom": 9.9, "centre_eV": -7.94, "lower_mark_eV": -8.3, "upper_mark_eV": -7.5}, "Ge 4s": {"electrons_per_atom": 1.5, "centre_eV": -8.79, "lower_mark_eV": -10.9, "upper_mark_eV": -3.4}, "Ge 4p": {"electrons_per_atom": 3.2, "centre_eV": -3.18, "lower_mark_eV": -6.9, "upper_mark_eV": -0.9}}, "states_at_the_fermi_level_per_eV_per_atom": 0.3, "mean_states_per_eV_per_atom_in_ranges_from_the_fermi_level": {"−1.5 to 0 eV": 0.42, "−0.3 to 0 eV": 0.26, "0 to 0.3 eV": 0.23, "0 to 1.5 eV": 0.42}, "shares_at_the_fermi_level_percent": {"Ge 4p": 42, "La 5d": 28, "Pd 4d": 8, "La 4f": 6, "Ge 4s": 6, "Zn 3d": 1, "the rest": 8}, "states_at_the_fermi_level_per_eV_per_atom_of_its_element": {"La 5d": 0.43, "La 4f": 0.097, "Pd 4d": 0.25, "Zn 3d": 0.014, "Ge 4s": 0.044, "Ge 4p": 0.32}}, "structure": {"cell": {"a": 4.345, "c": 10.381}, "sites": [["La", "2g", 0, 0.5, 0.2456], ["Pd", "1a", 0, 0, 0], ["Zn", "1b", 0.5, 0.5, 0], ["Zn", "2g", 0, 0.5, 0.6322], ["Ge", "1c", 0.5, 0.5, 0.5], ["Ge", "1d", 0, 0, 0.5], ["Ge", "2g", 0, 0.5, 0.8678]], "relaxed_in": "r²SCAN", "starting_structure": "a calculated one from the Alexandria database"}, "ground_state": {"method": "r²SCAN", "program": "our DFT code", "energy_above_hull_meV_per_atom": 31, "magnetic_order": "none"}, "notes_on_the_results": {"notes": ["Within 1.5 eV of the Fermi level the density of states, per eV and atom and averaged over about 0.1 eV, is highest (0.90) at the upper end of that range. Within 1.5 eV of the Fermi level it is lowest (0.18) at +0.40 eV."]}, "run_times": {"this_property": ["Our DFT code, r²SCAN single point with density of states (10 atoms, 256 k-points, 1,575-point k-mesh for the density of states): 37 s on 16 vCPUs (AMD EPYC)."]}}